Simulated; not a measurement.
{"formula": "NaY(BH4)4", "space_group": "Cmcm", "property": "Bader charges", "method": {"name": "r²SCAN, with Bader's analysis of the density", "program": "our DFT code", "known_error": "In our tests on over 100 crystals, our DFT code's and VASP's mean charges of an element differed by 0.01 e in the median, and by about 0.3 e at most, in perchlorates, where our DFT code's match a calculation with all the electrons."}, "notes": ["A Bader charge is not an oxidation state: in a salt it's usually smaller, and in an alloy it also counts how the atoms share the space.", "Our own script averages the atoms' charges, and gives any maximum of the density on a bond between two like atoms of a non-metal or metalloid to those atoms.", "The remaining notes are on the crystal's structure and ground state.", "The gap in r²SCAN is typically 20 to 30% too narrow, by our tests."], "values": {"mean_charges_e": {"Na": 0.91, "Y": 2.11, "B": 1.76, "H": -0.63}, "mean_basin_volumes_Å3": {"Na": 10.6, "Y": 13.6, "B": 4.0, "H": 11.2}}, "structure": {"cell": {"a": 8.393, "b": 12.166, "c": 9.037}, "sites": [["Na", "4a", 0, 0, 0], ["Y", "4c", 0, 0.3496, 0.25], ["B", "8f", 0, 0.2316, 0.0286], ["B", "8g", 0.2424, 0.466, 0.25], ["H", "8f", 0, 0.1766, 0.5813], ["H", "8f", 0, 0.3296, 0.5046], ["H", "8g", 0.1374, 0.0197, 0.25], ["H", "8g", 0.2284, 0.867, 0.25], ["H", "16h", 0.1184, 0.2151, 0.1066], ["H", "16h", 0.1601, 0.4858, 0.1405]], "relaxed_in": "r²SCAN", "starting_structure": "a calculated one from the Materials Project"}, "ground_state": {"method": "r²SCAN", "program": "our DFT code", "energy_above_hull_meV_per_atom": 15, "magnetic_order": "none"}, "notes_on_the_results": {"notes": ["The basins leave out 5% of the cell, where the density is under 0.001 electrons per bohr³."]}, "run_times": {"this_property": ["Our DFT code, r²SCAN single point with Bader charges (44 atoms, 96 k-points): 17 s on 16 vCPUs (AMD EPYC)."]}}